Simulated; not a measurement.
{"formula": "Cs2Li2GeCl6", "space_group": "C2/m", "property": "refractive index and optical absorption", "method": {"name": "r²SCAN+rVV10 by independent particles, moved to HSE06's gap, without excitons, local fields, phonons or spin–orbit coupling", "program": "dft", "known_error": "In our tests on 54 crystals with direct gaps over 1.2 eV, it missed the refractive index measured below the gap by 3% on average, while Abbe numbers were about a quarter too high, and absorption near the edge was often only half the measured."}, "notes": ["The onsets rest on HSE06's gap, which is too narrow in such halides, and leave out excitons, which lower a real edge and so take back part of that error. In our tests on five, that gap lay from 1.5 eV under the measured edge of absorption to 0.3 above it.", "Coordinates of k are in the reciprocal axes of the conventional cell.", "The remaining notes are on the crystal's structure and ground state.", "The gap of a halide in r²SCAN+rVV10 is typically 25 to 35% too narrow, by our tests."], "structure": {"cell": {"a": 12.87, "b": 7.349, "c": 7.496, "beta": 117.45}, "sites": [["Cs", "4i", 0.2232, 0, 0.6869], ["Li", "4i", 0.4233, 0, 0.2521], ["Ge", "2a", 0, 0, 0], ["Cl", "4i", 0.2339, 0, 0.1754], ["Cl", "8j", 0.0239, 0.2466, 0.2745]], "relaxed_in": "r²SCAN+rVV10", "starting_structure": "a calculated one from the Alexandria database"}, "values": {"refractive_index_at_long_wavelengths": 1.77, "electronic_permittivity": 3.12, "refractive_index_at_589_nm": 1.81, "refractive_index_at_589_nm_by_polarisation": {"at 4° from a": 1.79, "along b": 1.8, "nearly perpendicular to the ab plane": 1.83}, "birefringence_at_long_wavelengths": 0.031, "birefringence_at_589_nm": 0.036, "abbe_number": 26, "onset_of_direct_absorption_at_1_per_μm_eV": 4.69, "onset_above_band_gap_eV": 0.31, "onset_of_direct_absorption_at_10_per_μm_eV": 4.78, "direct_absorption_at_589_nm_per_μm": 0, "efficiency_of_an_ideal_solar_cell_0.5_μm_thick_by_direct_absorption_percent": 0.0}, "ground_state": {"method": "r²SCAN+rVV10", "program": "dft", "energy_above_hull_meV_per_atom": 84, "magnetic_order": "none"}, "notes_on_the_results": {"notes": ["Every transition is moved up by 0.66 eV, which makes the least direct gap 4.69 eV, as in HSE06. The band gap in HSE06 is 4.38 eV, and without phonons nothing is absorbed between the two.", "The transition across r²SCAN+rVV10's least direct gap, at the zone-boundary point k = (0.5, 0.5, 0), is allowed: its Kane energy 2|p|²/m is 1.87 eV, as a mean over polarisations.", "The polarisations' onsets lie close together: their spread, from where one reaches 1 per μm to where all do, is 0.02 eV.", "Up to 12 eV, the mean ε₂, smoothed by 0.1 eV, has peaks of 2.4 at 5.0 eV, 2.7 at 5.5 eV, 3.5 at 7.4 eV and 3.2 at 9.4 eV."]}, "run_times": {"this_property": ["HSE06 single point with band energies (11 atoms, 3×3×3 k-mesh, bands at 6 k-points): 27 s on 16 vCPUs (Intel Xeon).", "r²SCAN+rVV10 single point with independent-particle optics (11 atoms, 60 k-points, 96 bands, k·p interpolation between the k-points): 62 s on 4 vCPUs (Intel Xeon).", "r²SCAN+rVV10 single point with independent-particle optics (11 atoms, 60 k-points, 1 k-point for the optics, 28 empty bands): 51 s on 4 vCPUs (Intel Xeon).", "Together these used 15 vCPU-minutes."]}}